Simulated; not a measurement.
{"formula": "Cs6AtBr5", "space_group": "C2/m", "property": "refractive index and optical absorption", "method": {"name": "r²SCAN with spin–orbit coupling, by independent particles, with the shift that would give HSE06's gap without the coupling, and without excitons, local fields or phonons", "program": "dft", "known_error": "In our tests it missed 15 measured gaps of compounds of Tl, Pb or Bi by 0.4 eV on average, mostly too low, and eight refractive indices were 4% too high."}, "notes": ["Each transition is smeared by 0.1 eV, which limits how well an onset is placed.", "The onsets rest on HSE06's gap, which is too narrow in such halides, and leave out excitons, which lower a real edge and so take back part of that error. In our tests on five, that gap lay from 1.5 eV under the measured edge of absorption to 0.3 above it.", "The remaining notes are on the crystal's structure and ground state.", "Nearly all the compounds of At from which the hull is built are copies of like elements' compounds, so a missing competing phase is likelier than usual.", "Spin–orbit coupling, left out unless a result names it, is strong in At. In our r²SCAN tests it raised four astatides' formation energies by 0.2 eV per At atom, lowered KAtF₄'s by as much, and narrowed the astatides' gaps by up to 0.9 eV.", "The gap in r²SCAN+rVV10 is typically 20 to 30% too narrow, by our tests.", "With spin–orbit coupling a gap in r²SCAN+rVV10 is usually too narrow, so it needn't be nearer the real one than the gap without."], "values": {"refractive_index_at_long_wavelengths": 1.66, "electronic_permittivity": 2.75, "refractive_index_at_589_nm": 1.69, "birefringence_at_long_wavelengths": 0.001, "birefringence_at_589_nm": 0.001, "abbe_number": 29, "onset_of_direct_absorption_at_1_per_μm_eV": 4.23, "onset_above_band_gap_eV": 0.1, "onset_of_direct_absorption_at_10_per_μm_eV": 5.4, "direct_absorption_at_589_nm_per_μm": 0, "efficiency_of_an_ideal_solar_cell_0.5_μm_thick_by_direct_absorption_percent": 0.0}, "structure": {"cell": {"a": 8.976, "b": 15.542, "c": 8.969, "beta": 109.58}, "sites": [["Cs", "4i", 0.2635, 0, 0.7442], ["Cs", "8j", 0.239, 0.3256, 0.7413], ["At", "2a", 0, 0, 0], ["Br", "2d", 0, 0.5, 0.5], ["Br", "4g", 0, 0.3319, 0], ["Br", "4h", 0, 0.1607, 0.5]], "relaxed_in": "r²SCAN+rVV10", "starting_structure": "a guess, made by putting other elements into another crystal's structure, with its cell estimated from like compounds, by learned potentials and a fit to DFT's volumes"}, "ground_state": {"method": "r²SCAN+rVV10", "program": "dft", "energy_above_hull_meV_per_atom": 49, "magnetic_order": "none"}, "notes_on_the_results": {"notes": ["Every transition is moved up by 0.43 eV, which without the coupling would make the least direct gap 4.78 eV, as in HSE06. The coupling narrows r²SCAN's least direct gap by 0.66 eV, to 3.69 eV, which the shift makes 4.12 eV. It narrows r²SCAN's band gap by 0.66 eV, and the same change turns the 4.78 eV in HSE06 into 4.12 eV.", "The polarisations' onsets lie close together: their spread, from where one reaches 1 per μm to where all do, is 0.02 eV.", "Up to 11 eV, the mean ε₂, smoothed by 0.1 eV, has peaks of 3.6 at 7.7 eV and 2.9 at 8.8 eV.", "Without the coupling, by the same functional and shift, absorption would reach 1 per μm at 4.88 eV, which is 0.10 eV above its band gap of 4.78 eV; the index at 589 nm would be 1.68; the Abbe number would be 31.6; a film's efficiency would be 0.0%."]}, "run_times": {"this_property": ["r²SCAN single point (12 atoms, 3×3×3 k-mesh): 23 s on 4 vCPUs (Intel Xeon).", "r²SCAN single point (12 atoms, 80 k-points): 13 s on 16 vCPUs (Intel Xeon).", "r²SCAN single point with band energies (12 atoms, 3×3×3 k-mesh, bands at 52 k-points): 26 s on 16 vCPUs (Intel Xeon).", "r²SCAN single point with band energies (12 atoms, 3×3×3 k-mesh, bands at 22 k-points): 38 s on 4 vCPUs (Intel Xeon).", "HSE06 single point with band energies (12 atoms, 12 k-points, bands at 5 k-points): 39 s on 16 vCPUs (Intel Xeon).", "r²SCAN+SOC single point with band energies (12 atoms, 3×3×3 k-mesh, with a search for the band edges over many further k-points): 16 min on 16 vCPUs (Intel Xeon).", "r²SCAN+SOC single point with independent-particle optics (12 atoms, 36 k-points, 288-point k-mesh for the optics, 192 empty bands): 48 min on 16 vCPUs (Intel Xeon).", "r²SCAN single point with independent-particle optics (12 atoms, 36 k-points, 288-point k-mesh for the optics, 96 empty bands): 2.6 min on 16 vCPUs (Intel Xeon).", "r²SCAN single point with independent-particle optics (12 atoms, 36 k-points, 96 empty bands, k·p interpolation between the k-points): 14 min on 4 vCPUs (Intel Xeon).", "Together these used 19 vCPU-hours."]}}